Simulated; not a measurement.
{"formula": "BiSe2", "space_group": "C2/m", "property": "band gap", "method": {"name": "HSE06, without phonons or spin–orbit coupling, but for the values that name the coupling", "program": "dft", "known_error": "In our tests on 56 compounds of Tl, Pb or Bi, HSE06 without spin–orbit coupling missed the measured gap by 0.5 eV on average, and was usually too wide."}, "notes": ["HSE06's band edges were sought on its k-mesh, at points where the ground state's bands lie at or near their edges, and where its own levels pointed to a narrower gap. So a place that symmetry doesn't fix is usually taken from those bands, and is only rough.", "The change that spin–orbit coupling makes to the gap is from HSE06 made self-consistent with it.", "In our tests on 16 gaps under 4 eV, HSE06 with the coupling was 0.2 eV narrower than measured on average, and it can be 1 eV narrower in an ionic crystal.", "Coordinates of k are in the reciprocal axes of the conventional cell.", "The remaining notes are on the crystal's structure and ground state.", "A crystal with this formula and space group has been made, but this one began from another, predicted structure, and needn't have the same arrangement of atoms.", "The ground state's two gaps alone don't show whether spin–orbit coupling has inverted the bands."], "caution": "Some of these results are doubtful; see the notes after them.", "structure": {"cell": {"a": 9.819, "b": 4.335, "c": 8.095, "beta": 94.78}, "sites": [["Bi", "4i", 0.1917, 0, 0.2197], ["Se", "4i", 0.1305, 0, 0.8544], ["Se", "4i", 0.3869, 0, 0.5338]], "relaxed_in": "r²SCAN+rVV10", "starting_structure": "a calculated one from the Alexandria database"}, "values": {"band_gap_eV": 0.83, "gap_type": "indirect", "valence_top_at": "near k = (0.98, 0.12, −0.49)", "conduction_bottom_at": "near k = (0, 0.43, 0.5)", "least_direct_gap_eV": 1.09, "least_direct_gap_at": "near k = (1.01, 0, −0.39)", "band_gap_with_spin_orbit_eV": 0.62, "least_direct_gap_with_spin_orbit_eV": 0.68}, "ground_state": {"method": "r²SCAN+rVV10", "program": "dft", "energy_above_hull_meV_per_atom": 76, "band_gap_eV": 0.58, "band_gap_with_spin_orbit_eV": 0.41, "magnetic_order": "none"}, "notes_on_the_results": {"notes": ["In so narrow a gap the coupling may have inverted the bands, which this calculation doesn't check.", "The remaining notes are on the crystal's structure and ground state.", "Another structure of this formula, one from the Materials Project in space group C2/m too but with its atoms arranged differently, lies 61 meV per atom below the crystal."]}, "run_times": {"this_property": ["HSE06 single point with band energies, 3 runs (6 atoms): from 22 s (98 k-points, bands at 1 k-point) to 31 s (98 k-points, bands at 9 k-points) on 16 vCPUs (AMD EPYC), summing to 75 s.", "HSE06+SOC single point with band energies (6 atoms, 81 k-points, bands at 4 k-points): 2.5 min on 16 vCPUs (AMD EPYC).", "Together these used 61 vCPU-minutes."]}}